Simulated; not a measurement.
{"material": "ZrO2 with Gd on 12.5% of the cation sites and F on 6.25% of the anion sites, stress-free", "series": ["Fluorite oxides with 4 Gd on cation sites and 4 F on anion sites, in a cell of 32 formula units, stress-free: the host changes", "ZrO2 with 4 X on cation sites and 4 F on anion sites, in a cell of 32 formula units, stress-free: the element X changes", "ZrO2 with n Gd on cation sites and n F on anion sites, in a cell of 32 formula units, stress-free: the number n changes"], "method": "Plane-wave PAW DFT in our DFT code, with static nuclei, in a neutral periodic cell of 32 formula units, Zr28Gd4O60F4. Structures were searched with the learned potential PET-MAD, which also proposed the steps, and relaxed on r²SCAN+rVV10's forces at the k-point (¼, ¼, ¼). Values in r²SCAN, PBEsol and LDA are each relaxed again in that functional, on its own lattice, and HSE06's are single points on the r²SCAN+rVV10 structures. Energies, gaps and charges are taken on four k-points that include Γ, after a search for lower electronic states, which also tries spin in the main method, and in the others if the gap is narrow. A gap is between the last filled and the first empty level there, a defect's included. The smooth cutoff is centred at 570 eV, or 510 eV in HSE06. The cell's edges are free and its angles held. The polar phase's long axis is a, its polar and spacer layers alternate along b, and its polar axis is c. Space groups are those of the pure oxides. The starting state was tested for a plateau by relaxing its atoms further, towards 0.001 eV/Å, and then its cell if they moved, and any fall of over 0.5 meV per formula unit was kept. The reversed states and any minimum on a route weren't tested so. The cations are in one fixed quasi-random arrangement. The 4f shell of Gd is held in the core. Coordinations are Hoppe's effective ones, with their weighted bond lengths. The dopants' and vacancies' sites aren't searched again in the reversed state, so it can differ in energy. Uniform reversal is a climbing elastic band on which the rows of anions along c are held in step, as is the ions' net shift along a and b. The atoms are otherwise free. A barrier is its top over the starting state. That top wasn't tested for a second unstable direction, so a lower way may lie beside it. The polarisation is half the charge that a reversal moves along c, by Berry phases. Those phases, and the images' and the reversed state's energies, are at (¼, ¼, ¼). The steepest slope is the field along c at which the band's own path would run downhill throughout. Nothing is relaxed in a field, so it only estimates the intrinsic coercive field. Real films switch by nuclei and moving walls, at lower fields. The free path holds no atoms, and its barrier depends on the cell's size. It was searched with PET-MAD, on which its way between the saddles rests. The other methods have only the saddle that is highest in the main one.", "known_errors": ["The checks against measurements give mean differences, for r²SCAN+rVV10 unless another method is named. Our marks were set beforehand. A value's is in brackets, and changes between compositions or stresses have to be within 50% of their size, with 80% going the right way.", "The polarisation by the tetragonal route, against spontaneous ones inferred from Y-doped HfO2 films: 12% off on 3 values (mark 20%). This met our marks.", "That polarisation, against √3 times the remanent one of (111) HfO2 films with Ce, Y or Zr: 2.1 times as large on 5 values (mark 20%); the changes are 46% off; 2 of 2 go the right way. This missed our marks. A remanent value counts only the part of a film that is polar and switches.", "The steepest slope of a uniform reversal's energy against its polarisation, on the route where it's least, against the coercive fields along c of (111) HfO2 films with Ce, Y or Zr: 7.7 times as large on 5 values (mark 50%). This missed our marks. Films switch by nuclei and moving walls.", "Barriers have no measured values. Other dopants weren't checked, nor the effects of vacancies or strain.", "VASP's r²SCAN+rVV10 differs by 4% on 22 barriers (of 74 meV per formula unit on average).", "In undoped crystals, on 24 barriers (of 106 meV per formula unit on average), the differences from the RPA are 5% for r²SCAN+rVV10, 7% for r²SCAN, 5% for PBEsol, 9% for LDA and 12% for HSE06.", "The free path is searched twice, the second time harder, and the lower sound one is kept. ", "Our DFT code warns that the Berry phases' mesh is coarse, but 2×2×4 k-points changed 15 polarisations by 0.3% at most.", "Another quasi-random arrangement of the dopants changed 48 uniform barriers by 11% on average, and 37 meV per formula unit at most."], "starting_state": {"r²SCAN+rVV10": {"a_b_c_A": [5.308, 5.111, 5.15], "volume_per_cation_site_A3": 34.93, "by_element": {"Gd": {"coordination": 7.0, "bond_A": 2.305, "bader_charge_e": 2.22}, "Zr": {"coordination": 6.7, "bond_A": 2.146, "bader_charge_e": 2.69}, "O": {"coordination": 3.4, "bond_A": 2.154, "bader_charge_e": -1.35}, "F": {"coordination": 2.8, "bond_A": 2.237, "bader_charge_e": -0.82}}, "mean_anion_shifts_from_fluorite_A": {"tetragonal_along_a": 0.346, "polar_along_c": 0.276, "antipolar_along_c": 0.274}}, "gap_eV": {"r²SCAN+rVV10": 4.38, "HSE06": 5.5}}, "uniform_reversal": {"by the tetragonal structure": {"motion": "The threefold oxygens go back through their fluorite sites, and the same layers end polar.", "barrier_meV_per_formula_unit": {"r²SCAN+rVV10": 44.3, "r²SCAN": 43.3, "PBEsol": 43.0, "LDA": 58.2, "HSE06": 43.1}, "polarisation_uC_per_cm2": {"r²SCAN+rVV10": 46.8, "r²SCAN": 45.1, "PBEsol": 47.4, "LDA": 48.8}, "steepest_slope_as_a_field_there_and_back_MV_per_cm": {"r²SCAN+rVV10": [13.1, 7.7], "r²SCAN": [13.3, 7.6], "PBEsol": [13.1, 7.8], "LDA": [15.7, 14.8]}, "reversed_state's_energy_meV_per_formula_unit": {"r²SCAN+rVV10": 20.7, "r²SCAN": 20.2, "PBEsol": 19.4, "LDA": 20.6}, "r²SCAN+rVV10": {"tetragonal_minimum": "a distorted one, in which only 64% of the Hf and Zr that could have eight bonds keep them", "anions'_mean_travel_against_the_cations_A": 0.553, "effective_charge_of_an_anion_over_that_travel_e": -1.85, "images": {"charge_switched_uC_per_cm2": [0.0, 5.6, 11.5, 17.9, 24.2, 35.9, 46.6, 55.8, 64.6, 71.2, 80.7, 87.6, 93.7], "energy_meV_per_formula_unit": [0.0, 7.5, 23.9, 38.1, 42.5, 34.1, 27.0, 32.9, 41.5, 44.2, 37.3, 26.0, 20.7], "largest_force_left_eV_per_A": 0.08}}, "top": {"r²SCAN+rVV10": {"a_b_c_A": [5.289, 5.136, 5.152], "volume_per_cation_site_A3": 34.99, "by_element": {"Gd": {"coordination": 7.1, "bond_A": 2.313, "bader_charge_e": 2.22}, "Zr": {"coordination": 6.4, "bond_A": 2.139, "bader_charge_e": 2.69}, "O": {"coordination": 3.2, "bond_A": 2.15, "bader_charge_e": -1.35}, "F": {"coordination": 2.8, "bond_A": 2.234, "bader_charge_e": -0.82}}, "mean_anion_shifts_from_fluorite_A": {"tetragonal_along_a": 0.301, "polar_along_c": -0.138, "antipolar_along_c": -0.116}}, "gap_eV": {"r²SCAN+rVV10": 4.46, "HSE06": 5.59}}}, "with the layers changing roles": {"motion": "The spacer layers turn polar as the polar ones turn into spacers. Halfway is the Pbcn structure, or the tetragonal one where the antipolar shift vanishes.", "barrier_meV_per_formula_unit": {"r²SCAN+rVV10": 78.7, "r²SCAN": 75.3, "PBEsol": 78.3, "HSE06": 76.8}, "polarisation_uC_per_cm2": {"r²SCAN+rVV10": 48.3, "r²SCAN": 46.0, "PBEsol": 48.7, "LDA": 50.6}, "steepest_slope_as_a_field_there_and_back_MV_per_cm": {"r²SCAN+rVV10": [10.1, 5.0], "r²SCAN": [10.2, 4.2], "PBEsol": [10.0, 4.6], "LDA": [12.6, 4.8]}, "reversed_state's_energy_meV_per_formula_unit": {"r²SCAN+rVV10": 65.0, "r²SCAN": 64.4, "PBEsol": 66.8, "LDA": 68.7}, "antipolar_shift_near_halfway_A": {"r²SCAN+rVV10": 0.02, "r²SCAN": 0.02, "PBEsol": 0.02, "LDA": 0.01}, "r²SCAN+rVV10": {"anions'_mean_travel_against_the_cations_A": 0.551, "effective_charge_of_an_anion_over_that_travel_e": -1.91, "images": {"charge_switched_uC_per_cm2": [0.0, 3.3, 6.1, 9.1, 12.7, 16.5, 20.8, 25.3, 30.4, 36.1, 41.7, 49.9, 56.3, 61.6, 66.8, 72.0, 77.7, 80.3, 84.5, 88.6, 92.6, 96.6], "energy_meV_per_formula_unit": [0.0, 1.9, 5.6, 11.2, 19.2, 27.3, 34.1, 38.2, 39.3, 38.1, 36.5, 38.8, 48.4, 58.9, 68.4, 75.7, 78.7, 78.1, 74.8, 70.4, 66.6, 65.0], "largest_force_left_eV_per_A": 0.07}}, "top": {"r²SCAN+rVV10": {"a_b_c_A": [5.312, 5.142, 5.148], "volume_per_cation_site_A3": 35.15, "by_element": {"Gd": {"coordination": 6.8, "bond_A": 2.3, "bader_charge_e": 2.22}, "Zr": {"coordination": 6.3, "bond_A": 2.135, "bader_charge_e": 2.69}, "O": {"coordination": 3.2, "bond_A": 2.145, "bader_charge_e": -1.35}, "F": {"coordination": 3.5, "bond_A": 2.292, "bader_charge_e": -0.82}}, "mean_anion_shifts_from_fluorite_A": {"tetragonal_along_a": 0.32, "polar_along_c": -0.165, "antipolar_along_c": 0.154}}, "gap_eV": {"r²SCAN+rVV10": 4.35, "HSE06": 5.48}}}, "across the cation planes": {"motion": "The threefold oxygens go on through a plane of cations, by the Pbcm structure. That moves charge the opposite way to the other two routes.", "barrier_meV_per_formula_unit": {"r²SCAN+rVV10": 122.9, "r²SCAN": 133.9, "PBEsol": 127.4, "LDA": 126.4, "HSE06": 153.2}, "polarisation_uC_per_cm2": {"r²SCAN+rVV10": 63.1, "r²SCAN": 64.3, "PBEsol": 63.2, "LDA": 63.4}, "steepest_slope_as_a_field_there_and_back_MV_per_cm": {"r²SCAN+rVV10": [13.6, 13.4], "r²SCAN": [14.1, 14.1], "PBEsol": [14.4, 14.4], "LDA": [15.3, 15.0]}, "reversed_state's_energy_meV_per_formula_unit": {"r²SCAN+rVV10": 4.4, "r²SCAN": 4.5, "PBEsol": 4.0, "LDA": 3.9}, "r²SCAN+rVV10": {"anions'_mean_travel_against_the_cations_A": 0.732, "effective_charge_of_an_anion_over_that_travel_e": -1.88, "images": {"charge_switched_uC_per_cm2": [0.0, 8.0, 18.1, 30.8, 46.5, 64.1, 79.9, 94.5, 107.4, 118.0, 126.3], "energy_meV_per_formula_unit": [0.0, 8.0, 32.5, 70.0, 107.3, 122.8, 109.4, 75.5, 38.3, 12.5, 4.4], "largest_force_left_eV_per_A": 0.06}}, "top": {"r²SCAN+rVV10": {"a_b_c_A": [5.33, 5.049, 5.079], "volume_per_cation_site_A3": 34.17, "by_element": {"Gd": {"coordination": 6.9, "bond_A": 2.306, "bader_charge_e": 2.22}, "Zr": {"coordination": 6.1, "bond_A": 2.126, "bader_charge_e": 2.67}, "O": {"coordination": 3.1, "bond_A": 2.125, "bader_charge_e": -1.34}, "F": {"coordination": 2.5, "bond_A": 2.234, "bader_charge_e": -0.82}}, "mean_anion_shifts_from_fluorite_A": {"tetragonal_along_a": 0.373, "polar_along_c": 0.645, "antipolar_along_c": 0.644}}, "gap_eV": {"r²SCAN+rVV10": 4.35, "HSE06": 5.38}}}}, "easiest_uniform_route": {"r²SCAN+rVV10": "by the tetragonal structure", "r²SCAN": "by the tetragonal structure", "PBEsol": "by the tetragonal structure", "LDA": "by the tetragonal structure", "HSE06": "by the tetragonal structure"}, "lowest_free_path_found": {"search": "PET-MAD relaxed 14 paths, towards 3 reversed states. The one that was kept, by its r²SCAN+rVV10 top, began as the route by the tetragonal structure, taken as a moving front. It has 2 high summits in PET-MAD, of which r²SCAN+rVV10 refined 1.", "barrier_meV_per_formula_unit": {"r²SCAN+rVV10": 41.0, "r²SCAN": 40.3, "PBEsol": 39.4, "LDA": 36.1, "HSE06": 39.9}, "r²SCAN+rVV10": {"barrier_eV_per_cell": 1.31, "barrier_over_the_lowest_uniform_one": 0.93, "rows_of_oxygen_at_the_top": {"under a fifth of the way": 0, "on their way": 6, "over four fifths of the way": 2}}, "top": {"r²SCAN+rVV10": {"a_b_c_A": [5.286, 5.135, 5.154], "volume_per_cation_site_A3": 34.98, "by_element": {"Gd": {"coordination": 7.2, "bond_A": 2.319, "bader_charge_e": 2.22}, "Zr": {"coordination": 6.4, "bond_A": 2.14, "bader_charge_e": 2.69}, "O": {"coordination": 3.2, "bond_A": 2.152, "bader_charge_e": -1.35}, "F": {"coordination": 2.8, "bond_A": 2.234, "bader_charge_e": -0.82}}, "mean_anion_shifts_from_fluorite_A": {"tetragonal_along_a": 0.297, "polar_along_c": -0.138, "antipolar_along_c": -0.117}}, "gap_eV": {"r²SCAN+rVV10": 4.46, "HSE06": 5.59}}}, "changes": {"from": "ZrO2, stress-free", "the barrier to uniform reversal by the tetragonal structure, in meV per formula unit": {"r²SCAN+rVV10": 2.1, "r²SCAN": 2.5, "PBEsol": 1.5, "LDA": 19.2, "HSE06": 2.0, "methods_agree_on_the_sign": "too close to tell"}, "the barrier to uniform reversal with the layers changing roles, in meV per formula unit": "Not compared, as the two cases' bands pass by different structures halfway.", "the barrier to uniform reversal across the cation planes, in meV per formula unit": {"r²SCAN+rVV10": -6.2, "r²SCAN": -8.5, "PBEsol": -7.4, "LDA": -4.3, "HSE06": -10.6, "methods_agree_on_the_sign": "yes"}, "the barrier on the lowest free path found, in meV per formula unit": {"r²SCAN+rVV10": -1.2, "r²SCAN": -0.5, "PBEsol": -2.2, "LDA": -2.2, "HSE06": -1.0, "methods_agree_on_the_sign": "too close to tell", "note": "The two paths differ in kind, as only one has its rows in step at its top."}, "the polarisation that reverses by the tetragonal structure, in μC/cm²": {"r²SCAN+rVV10": -6.9, "r²SCAN": -6.6, "PBEsol": -7.1, "LDA": -7.6, "methods_agree_on_the_sign": "yes"}, "the polarisation that reverses across the cation planes, in μC/cm²": {"r²SCAN+rVV10": -3.4, "r²SCAN": -3.5, "PBEsol": -3.0, "LDA": -2.7, "methods_agree_on_the_sign": "yes"}}, "r²SCAN+rVV10_structure_at_the_top_by_the_tetragonal_structure": {"cell_A": [[10.579, 0.0, 0.0], [0.0, 10.272, 0.0], [0.0, 0.0, 10.304]], "fractional_positions": {"Gd": "0.9915 0.0057 0.0311; 0.2551 0.5129 0.2832; 0.4928 0.4993 0.5272; 0.5015 0.7511 0.7755", "Zr": "0.0000 0.0012 0.5287; 0.0054 0.2492 0.2769; 0.0063 0.2510 0.7756; 0.9920 0.5086 0.0196; 0.9934 0.4946 0.5173; 0.0036 0.7459 0.2707; 0.9932 0.7381 0.7656; 0.2463 0.0040 0.2727; 0.2671 0.0197 0.7738; 0.2294 0.2445 0.0191; 0.2378 0.2545 0.5217; 0.2566 0.5119 0.7760; 0.2478 0.7430 0.0375; 0.2383 0.7424 0.5359; 0.4864 0.0074 0.0332; 0.4839 0.0214 0.5347; 0.5082 0.2399 0.2827; 0.5121 0.2517 0.7911; 0.5025 0.5089 0.0200; 0.5204 0.7369 0.2702; 0.7617 0.0050 0.2830; 0.7699 0.0053 0.7816; 0.7366 0.2415 0.0358; 0.7392 0.2401 0.5326; 0.7546 0.4975 0.2748; 0.7558 0.5016 0.7735; 0.7423 0.7498 0.0216; 0.7521 0.7376 0.5149", "O": "0.1423 0.1260 0.1521; 0.0995 0.1182 0.3943; 0.1503 0.1134 0.6404; 0.1169 0.1256 0.8909; 0.0821 0.3622 0.1244; 0.1422 0.3656 0.3893; 0.0781 0.3513 0.6232; 0.1611 0.3702 0.8797; 0.1384 0.6200 0.1388; 0.1033 0.6297 0.4022; 0.1336 0.6063 0.6464; 0.1038 0.6336 0.8951; 0.1045 0.8656 0.1528; 0.1764 0.8760 0.4005; 0.0928 0.8601 0.6442; 0.3874 0.1380 0.1568; 0.3511 0.1188 0.4136; 0.3967 0.1370 0.6642; 0.3581 0.1470 0.9053; 0.3968 0.3670 0.3787; 0.3257 0.3829 0.6379; 0.4182 0.3997 0.8774; 0.3993 0.6324 0.1422; 0.3664 0.6633 0.3958; 0.3725 0.6331 0.6495; 0.3521 0.6362 0.9038; 0.3393 0.8909 0.1335; 0.3456 0.8957 0.6244; 0.4030 0.9086 0.8818; 0.6384 0.1093 0.1568; 0.6046 0.1114 0.4039; 0.6433 0.0954 0.6496; 0.6065 0.1182 0.9081; 0.5771 0.3572 0.1314; 0.6607 0.3523 0.3787; 0.5926 0.3423 0.6372; 0.6667 0.3603 0.8838; 0.6474 0.6172 0.1474; 0.6167 0.6116 0.3888; 0.6517 0.6200 0.6462; 0.6129 0.6120 0.9020; 0.5811 0.8514 0.1103; 0.6732 0.8486 0.3613; 0.6703 0.8632 0.8685; 0.8801 0.1437 0.1636; 0.8547 0.1246 0.4137; 0.8996 0.1264 0.6574; 0.8555 0.1438 0.9037; 0.8294 0.3983 0.1155; 0.9032 0.3866 0.3717; 0.8349 0.3856 0.6236; 0.9189 0.4007 0.8657; 0.8960 0.6380 0.1395; 0.8588 0.6268 0.3892; 0.8935 0.6274 0.6364; 0.8525 0.6347 0.8901; 0.8347 0.8853 0.1359; 0.9207 0.8849 0.3831; 0.8336 0.8830 0.6256; 0.9157 0.8862 0.8691", "F": "0.1655 0.8770 0.8972; 0.3336 0.3918 0.1137; 0.4357 0.9054 0.3609; 0.5815 0.8491 0.5881"}}, "run_times": ["tighter r²SCAN+rVV10 relaxations of the phases in our DFT code, 12 runs (96 atoms): 53 to 89 s each on 8 vCPUs (AMD EPYC 9755, Intel Xeon 6975P-C).", "one route's r²SCAN+rVV10 relaxations and elastic bands in our DFT code, with starts and steps from PET-MAD, 4 runs (96 atoms): 582 to 2,820 s each on 8 vCPUs (AMD EPYC 9755).", "a search for paths with PET-MAD, and its r²SCAN+rVV10 saddles in our DFT code, 2 runs (96 atoms): 1,099 to 1,875 s each on 16 vCPUs (AMD EPYC 9755).", "r²SCAN+rVV10 single points in our DFT code, with a search for lower electronic states and Bader charges (96 atoms): 1,553 s on 8 vCPUs (AMD EPYC 9755).", "the phases, bands and saddle relaxed again in r²SCAN, in our DFT code, with steps from PET-MAD (96 atoms): 2,022 s on 8 vCPUs (AMD EPYC 9755).", "tighter r²SCAN relaxations of the phases in our DFT code (96 atoms): 225 s on 8 vCPUs (AMD EPYC 9755).", "r²SCAN single points in our DFT code, with a search for lower electronic states (96 atoms): 674 s on 8 vCPUs (AMD EPYC 9755).", "the phases, bands and saddle relaxed again in PBEsol, in our DFT code, with steps from PET-MAD (96 atoms): 1,401 s on 8 vCPUs (AMD EPYC 9755).", "tighter PBEsol relaxations of the phases in our DFT code (96 atoms): 238 s on 8 vCPUs (AMD EPYC 9755).", "PBEsol single points in our DFT code, with a search for lower electronic states (96 atoms): 412 s on 8 vCPUs (AMD EPYC 9755).", "the phases, bands and saddle relaxed again in LDA, in our DFT code, with steps from PET-MAD (96 atoms): 1,691 s on 8 vCPUs (Intel Xeon 6975P-C).", "tighter LDA relaxations of the phases in our DFT code (96 atoms): 146 s on 8 vCPUs (AMD EPYC 9755).", "LDA single points in our DFT code, with a search for lower electronic states (96 atoms): 345 s on 8 vCPUs (AMD EPYC 9755).", "HSE06 single points in our DFT code, with a search for lower electronic states (96 atoms): 60 s on one H100.", "r²SCAN+rVV10 single points in our DFT code, with a search for lower electronic states and Berry phases (96 atoms): 2,795 s on 8 vCPUs (AMD EPYC 9755).", "r²SCAN single points in our DFT code, with a search for lower electronic states and Berry phases (96 atoms): 2,242 s on 8 vCPUs (AMD EPYC 9755).", "PBEsol single points in our DFT code, with a search for lower electronic states and Berry phases (96 atoms): 1,474 s on 8 vCPUs (AMD EPYC 9755).", "LDA single points in our DFT code, with a search for lower electronic states and Berry phases (96 atoms): 1,624 s on 8 vCPUs (AMD EPYC 9755).", "r²SCAN+rVV10 single points in our DFT code, with a search for lower electronic states, 2 runs (96 atoms): 238 to 261 s each on 8 vCPUs (AMD EPYC 9755)."]}